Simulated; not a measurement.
{"formula": "K4RhIr3S8", "space_group": "R-3m", "property": "effective masses", "method": {"name": "r²SCAN without spin–orbit coupling or phonons, as the bare bands' conductivity masses, averaged over each edge's carriers at 300 K", "program": "The DFT code and BoltzTraP2 26.3.1", "known_error": "We have no test on the edges of a gap that may lie between d levels, whose masses depend strongly on the functional."}, "notes": ["A carrier's mass is the harmonic mean over directions.", "The distance to the next band is the least at one k-point, among the states within 0.1 eV of the edge.", "Spin–orbit coupling on its heavy atoms can change the masses markedly.", "The calculated cell is nearly 4 copies of a smaller one. That folds the bands, so the next band can be the same one, brought from another wavevector.", "The remaining notes are on the crystal's structure and ground state.", "The gap in r²SCAN is typically 20 to 30% too narrow, by our tests."], "structure": {"cell": {"a": 7.403, "c": 20.194}, "sites": [["K", "3a", 0, 0, 0], ["K", "9e", 0.5, 0, 0], ["Rh", "3b", 0, 0, 0.5], ["Ir", "9d", 0.5, 0, 0.5], ["S", "6c", 0, 0, 0.2222], ["S", "18h", 0.1663, 0.8337, 0.1108]], "relaxed_in": "r²SCAN", "starting_structure": "a calculated one from the Alexandria database"}, "values": {"electron_mass_mₑ": 0.57, "electron_masses_by_direction_mₑ": {"in the ab plane": 0.46, "along c": 1.1}, "electron_density_of_states_mass_mₑ": 1.4, "effective_density_of_conduction_states_at_300_K_per_cm3": 4.1e+19, "distance_to_the_next_conduction_band_eV": 0.37, "hole_mass_mₑ": 1.2, "hole_masses_by_direction_mₑ": {"in the ab plane": 0.99, "along c": 2.0}, "hole_density_of_states_mass_mₑ": 4.8, "effective_density_of_valence_states_at_300_K_per_cm3": 2.7e+20, "distance_to_the_next_valence_band_eV": 0.19}, "ground_state": {"method": "r²SCAN", "program": "dft", "energy_above_hull_meV_per_atom": 0, "magnetic_order": "none"}, "run_times": {"this_property": ["r²SCAN single point with band energies, 3 runs (16 atoms, 3×3×3 k-mesh): from 11 s (bands at 1 k-point) to 23 s (bands at 28 k-points) on 4 vCPUs (Intel Xeon), summing to 52 s.", "r²SCAN single point with band energies, 4 runs (16 atoms, 3×3×3 k-mesh): from 17 s (bands at 175 k-points) to 21 s (bands at 320 k-points) on 16 vCPUs (Intel Xeon), summing to 77 s.", "BoltzTraP2, band interpolation and Boltzmann transport (16 atoms, 6 bands, 451 irreducible k-points): 15 s on 4 vCPUs (AMD EPYC).", "Together these used 25 vCPU-minutes."]}}